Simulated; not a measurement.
{"formula": "Dy2Mn3Cu9P7", "space_group": "P-6", "property": "plasma frequency and Fermi velocity", "method": {"name": "r²SCAN", "program": "Our DFT code and BoltzTraP2 26.3.1", "known_error": "In our tests on 28 metals, its plasma frequencies missed the measured ones by 13% in the median and were mostly too high, most of all in the magnets Fe and FeSn, at 1.7 and 2.6 times the measured."}, "notes": ["BoltzTraP2 interpolated the bands from 5145 irreducible k-points. The sums over the Fermi surface are at 300 K, without spin–orbit coupling, averaged over magnetic domains. The plasma frequency is Drude's, unscreened. All electrons are taken to have one mean free path λ, which isn't calculated. Correlations that make electrons heavier are left out.", "These are the figures of the magnetic order that is given, and can change much with that order.", "The remaining notes are on the crystal's structure and ground state.", "Dy is calculated as trivalent, with its 4f electrons held in the core, so their moment and levels are left out. Its PAW file is pslibrary's, regenerated with an added f projector that was set by agreement with VASP.", "r²SCAN can give a metal moments that are too large, or that the real one lacks, and can choose the wrong order."], "caution": "Some of these results are doubtful; see the notes after them.", "structure": {"cell": {"a": 9.527, "c": 3.768}, "sites": [["Dy", "1a", 0, 0, 0], ["Dy", "1d", "1/3", "2/3", 0.5], ["Mn", "3j", 0.4458, 0.2048, 0], ["Cu", "3j", 0.0966, 0.7227, 0], ["Cu", "3k", 0.0456, 0.2861, 0.5], ["Cu", "3k", 0.4997, 0.4489, 0.5], ["P", "1f", "2/3", "1/3", 0.5], ["P", "3j", 0.0835, 0.461, 0], ["P", "3k", 0.2461, 0.2048, 0.5]], "relaxed_in": "r²SCAN", "starting_structure": "a measured one from the Crystallography Open Database"}, "values": {"plasma_frequency_eV": 0.76, "rms_fermi_velocity_1e5_m_per_s": 2.24, "resistivity_times_mean_free_path_1e-16_ohm_m2": 207, "lowest_plasma_frequency_eV": 0.5, "highest_plasma_frequency_eV": 1.1, "resistivity_times_mean_free_path_along_best_axis_1e-16_ohm_m2": 104, "resistivity_times_mean_free_path_along_worst_axis_1e-16_ohm_m2": 406}, "ground_state": {"method": "r²SCAN", "program": "our DFT code", "energy_above_hull_meV_per_atom": 0, "magnetic_order_without_4f_moments": "antiferromagnetic", "kind_of_order_is_decided_in_this_method": false}, "notes_on_the_results": {"notes": ["The plasma frequency is 0.50 eV in the ab plane and 1.10 along c, with a root mean square of 0.76. On their own k-mesh, these sums have 0.061 states per eV and atom at the Fermi level.", "The resistivity times λ is 406 × 10⁻¹⁶ Ω m² in the ab plane and 104 along c, with a harmonic mean of 207.", "In this method it has few carriers, whose number rests on a slight overlap of the bands, so these figures are only rough.", "The remaining notes are on the crystal's structure and ground state.", "The magnetic order is undecided, since the lowest states are too close to rank with confidence.", "A non-collinear magnetic order, of which none was calculated, is likely to be lower.", "In its magnetic order, a distortion shifts atoms by up to 0.03 Å, which is averaged out in the structure that is given.", "The ground state's bands, in r²SCAN, touch or overlap only slightly, and that functional can close a real gap."]}, "run_times": {"this_property": ["Our DFT code, r²SCAN single point with band energies, 59 runs (42 atoms, 234 k-points, spin-polarised): from 5.5 min (bands at 44 k-points) to 10 min (bands at 160 k-points) on 16 vCPUs (AMD EPYC), summing to 8.0 h.", "BoltzTraP2, band interpolation and Boltzmann transport, 5 runs (42 atoms): from 3 s (18 bands, 44 irreducible k-points) to 23 s (20 bands, 1,890 irreducible k-points) on 4 vCPUs (AMD EPYC), summing to 38 s.", "BoltzTraP2, band interpolation and Boltzmann transport (42 atoms, 20 bands, 5,145 irreducible k-points): 2.5 min on 32 vCPUs (AMD EPYC).", "Together these used 129 vCPU-hours."]}}